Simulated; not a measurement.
{"formula": "Ca6Ga2Al", "space_group": "Immm", "property": "relaxed structure and formation energy", "method": {"name": "r²SCAN", "program": "dft", "known_error": "On alloys and other crystals with few anions or none in our tests, it missed measured formation enthalpies by 0.05 eV per atom and volumes by 1.5% on average. Its competing phases and elements may have used any of our builds. Put on one zero, their energies agreed within 0.13 meV per atom in nine of ten, but about one magnetic run in fifty ended in another state."}, "notes": ["The hull is built from a list of measured and predicted phases of these elements, in the same method. Most of those were relaxed by a learned potential and then loosely by DFT, which in a few left the potential's cell as it was.", "The states at the Fermi level are averaged over about 0.1 eV.", "A label such as Ca1 counts that element's sites, in the structure's order.", "The formation energy is relative to fcc Ca, α-Ga and fcc Al.", "Our list of phases has no other structure of this formula, so none was compared."], "caution": "Some of these results are doubtful; see the notes after them.", "values": {"formation_energy_eV_per_atom": -0.306, "energy_above_hull_meV_per_atom": 44, "cohesive_energy_eV_per_atom": 2.72, "band_gap_eV": 0.0, "states_at_fermi_level_per_eV_per_atom": 0.74, "unenhanced_sommerfeld_coefficient_mJ_per_K2_per_mol_of_atoms": 1.74, "density_g_per_cm3": 2.42, "volume_Å3_per_atom": 30.98, "magnetic_order": "ferromagnetic", "kind_of_order_is_decided_in_this_method": false, "net_moment_μB_per_formula_unit": 0.38, "dimensions_of_bonding": 3, "is_polar": false, "nearest_neighbours_Å": {"Ga–Ga": 2.56, "Ca–Ga": 3.05, "Ga–Al": 3.12, "Ca–Al": 3.33}, "neighbours": {"Ca1": "2 Ga at 3.05 and 3.48 Å, 2 Al at 3.34 and 3.37 Å and 9 Ca at 3.76 to 3.96 Å", "Ca2": "3 Ga (1 at 3.07 and 2 at 3.21 Å), 8 Ca at 3.60 to 3.83 Å and 1 Al at 3.63 Å", "Ca3": "3 Ga (1 at 3.10 and 2 at 3.11 Å), 1 Al at 3.33 Å and 7 Ca at 3.61 to 3.96 Å [1 more Al at 3.90 Å]", "Ga1": "8 Ca (2 at 3.05, 2 at 3.10 and 4 at 3.21 Å) and 1 Al at 3.12 Å", "Ga2": "1 Ga at 2.56 Å and 8 Ca (2 at 3.07, 4 at 3.11 and 2 at 3.48 Å)", "Al1": "8 Ca (4 at 3.34 and 4 at 3.63 Å)", "Al2": "2 Ga at 3.12 Å and 8 Ca (4 at 3.33 and 4 at 3.37 Å)"}, "lowest_mixture_of_other_formulas": [{"formula": "Ca28Ga11", "space_group": "Imm2", "share_of_atoms": 0.788, "formation_energy_eV_per_atom": -0.362, "structure_is_from": "the Materials Project"}, {"formula": "Ca4Al5", "space_group": "P6_3/mmc", "share_of_atoms": 0.188, "formation_energy_eV_per_atom": -0.315, "structure_is_by_analogy": true}, {"formula": "Ca8Al3", "space_group": "P-1", "share_of_atoms": 0.024, "formation_energy_eV_per_atom": -0.185, "structure_is_from": "the Materials Project"}], "energy_above_that_mixture_meV_per_atom": 44}, "structure": {"cell": {"a": 9.982, "b": 10.077, "c": 11.087}, "sites": [["Ca", "8l", 0, 0.3124, 0.2517], ["Ca", "8m", 0.1842, 0, 0.1624], ["Ca", "8n", 0.2808, 0.321, 0], ["Ga", "4g", 0, 0.1903, 0], ["Ga", "4i", 0, 0, 0.3846], ["Al", "2b", 0, 0.5, 0.5], ["Al", "2d", 0.5, 0, 0.5]], "relaxed_in": "r²SCAN", "before_relaxation": {"source": "a calculated one from the Alexandria database", "space_group": "Immm", "cell": {"a": 10.017, "b": 10.122, "c": 11.053}, "sites": [["Ca", "8l", 0, 0.3121, 0.2512], ["Ca", "8m", 0.1893, 0, 0.1629], ["Ca", "8n", 0.277, 0.3215, 0], ["Ga", "4g", 0, 0.1818, 0], ["Ga", "4i", 0, 0, 0.383], ["Al", "2b", 0, 0.5, 0.5], ["Al", "2d", 0.5, 0, 0.5]]}}, "notes_on_the_results": {"notes": ["DFT reaches this structure both by itself and after a learned potential has taken the relaxation's first steps. No distortion of lower symmetry was looked for, except any that an order of spins or orbitals brings, so the crystal may be unstable against one.", "The magnetic order is undecided, since no order with opposed spins was tried. DFT often gives a metal weak moments that the real one lacks, so this one's may not be real."]}, "run_times": {"relaxation_and_ground_state": ["The learned potential PET-MAD, first guess at the structure, which DFT may not use (18 atoms): 14 s on 4 vCPUs (AMD EPYC).", "r²SCAN single point, 3 runs (18 atoms): from 18 s (72 k-points, light settings) to 49 s (16 k-points, spin-polarised) on 4 vCPUs (AMD EPYC), summing to 1.7 min.", "r²SCAN single point, 4 runs (18 atoms): from 14 s (192 k-points) to 50 s (192 k-points, spin-polarised) on 16 vCPUs (AMD EPYC), summing to 1.7 min.", "r²SCAN relaxation, 4 runs (18 atoms): from 16 s (72 k-points, 5 steps) to 38 s (72 k-points, spin-polarised, 5 steps) on 16 vCPUs (AMD EPYC), summing to 1.7 min.", "r²SCAN single point with band energies (18 atoms, 192 k-points, bands at 90 k-points, spin-polarised): 81 s on 16 vCPUs (AMD EPYC).", "Together these used 84 vCPU-minutes."]}}